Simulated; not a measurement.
{"formula": "YCu8In3", "space_group": "R3m", "property": "electron–phonon coupling and superconductivity", "method": {"name": "Harmonic phonons and their coupling to the electrons by linear response in r²SCAN, without spin–orbit coupling, and then the isotropic Eliashberg equations, with an assumed μ* of 0.13, the conventional value (arXiv:cond-mat/9604124), which we take at the phonons' root mean square energy", "program": "dft", "known_error": "In our tests on 39 superconductors it gave 0.3 to 5.5 times the measured transition temperature, and typically 1.3 times, on 20 its λ was typically 1.5 times the value inferred from experiment, and a few metals that hardly superconduct, or don't, got transitions of up to 12 K."}, "notes": ["The mesh of phonons stands for a supercell 14 Å wide. The electrons' smearing of 0.4 eV, with which the phonons were calculated, can hide a weak charge-density wave. For the sums over the Fermi surface, the phonons and their coupling were interpolated onto a much denser mesh.", "With an eighth of the points on the mesh for the Fermi surface, λ comes out within 1%. The full mesh's density of states is within 3% of the converged one. The phonons' own mesh wasn't refined. At q = (0, 0, 1.5) and q = (0.5, 0, 0.5) in the reciprocal axes of the cell that is given, where a distortion would double the primitive cell, the phonons are merely interpolated, so an instability there could be missed.", "A transition temperature of zero means that none was found down to 0.1 K."], "structure": {"cell": {"a": 5.024, "c": 24.829}, "sites": [["Y", "3a", 0, 0, 0], ["Cu", "3a", 0, 0, 0.1872], ["Cu", "3a", 0, 0, 0.6879], ["Cu", "9b", 0.1657, 0.8343, 0.772], ["Cu", "9b", 0.1675, 0.8325, 0.269], ["In", "3a", 0, 0, 0.3779], ["In", "3a", 0, 0, 0.4997], ["In", "3a", 0, 0, 0.8738]], "relaxed_in": "r²SCAN", "starting_structure": "a calculated one from the Alexandria database"}, "values": {"electron_phonon_coupling_lambda": 0.17, "lambda_by_the_element_that_moves": {"Y": 0.01, "Cu": 0.1, "In": 0.06}, "three_lowest_branches_share_of_lambda_percent": 21, "most_strongly_coupled_share_of_the_zone_that_gives_half_of_lambda_percent": 45, "superconducting_temperature_K": 0.0, "superconducting_temperature_at_other_mu_star_K": {"0.10": 0, "0.16": 0}, "superconducting_temperature_anisotropic_K": 0.0, "sommerfeld_coefficient_with_phonon_enhancement_mJ_per_K2_per_mol_of_formula_units": 6.1, "states_of_both_spins_at_fermi_level_per_eV_per_atom": 0.18, "plasma_energy_eV": 3.7, "root_mean_square_fermi_speed_1e6_m_per_s": 0.66, "coupling_weighted_logarithmic_mean_phonon_energy_meV": 12, "coupling_weighted_root_mean_square_phonon_energy_meV": 15, "lambda_times_mean_square_phonon_energy_meV2": 38, "phonon_energy_below_which_half_of_lambda_lies_meV": 12, "highest_phonon_energy_meV": 34}, "ground_state": {"method": "r²SCAN", "program": "dft", "energy_above_hull_meV_per_atom": 12, "magnetic_order": "none"}, "run_times": {"this_property": ["r²SCAN single point, 2 runs (12 atoms): 6 s (50 k-points) and 28 s (500 k-points) on 4 vCPUs (Intel Xeon).", "r²SCAN relaxation (12 atoms, 256 k-points, 2 steps): 7 s on 16 vCPUs (Intel Xeon).", "r²SCAN DFPT electron–phonon coupling with its ground state, Boltzmann resistivity and Eliashberg equations (12 atoms, 128 k-points, 16-point q-mesh, 3,456-point fine k- and q-mesh): 45 min on 60 vCPUs (Intel Xeon).", "Together these used 45 vCPU-hours."]}}